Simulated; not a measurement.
{"formula": "LaAgAsF", "space_group": "P4/nmm", "property": "elastic stiffness", "method": {"name": "r²SCAN, from the stresses under strains of about 1% with the atoms relaxed, at 0 K", "program": "our DFT code", "known_error": "In our tests of r²SCAN on semiconductors and insulators without moments, the bulk modulus was typically 6% from the measured one (167 crystals), and the shear modulus 4%, mostly too high (57). The strained cells have tetrahedra with Blöchl's correction."}, "notes": ["The constants are the independent ones, in Voigt's notation, with x along a and y in the plane of a and b.", "The first three moduli are a polycrystal's, as Hill's means of Reuss's and Voigt's bounds, and they give the sound speeds and the Debye temperature. The hydrostatic bulk modulus is a single crystal's, in the limit of zero pressure. The minimum conductivity is Cahill's estimate of what vibrations alone would carry in the same solid fully disordered, at high temperature, and isn't the crystal's.", "An elastically stable crystal can still have unstable vibrations.", "The remaining notes are on the crystal's structure and ground state.", "r²SCAN puts Cu's and Ag's filled d levels too high, so such a compound's gap is typically 0.6 to 1.1 eV too narrow, and can close."], "structure": {"origin_choice": 2, "cell": {"a": 4.114, "c": 9.073}, "sites": [["La", "2c", 0.25, 0.25, 0.3253], ["Ag", "2a", 0.75, 0.25, 0], ["As", "2c", 0.25, 0.25, 0.7982], ["F", "2b", 0.75, 0.25, 0.5]], "relaxed_in": "r²SCAN", "starting_structure": "a calculated one from the Alexandria database"}, "values": {"bulk_modulus_GPa": 92.0, "shear_modulus_GPa": 46.0, "young_modulus_GPa": 118, "poisson_ratio": 0.29, "elastically_stable": true, "elastic_constants_GPa": {"C11": 170, "C12": 60.5, "C13": 67.4, "C33": 112, "C44": 50.5, "C66": 49.8}, "density_g_per_cm3": 7.37, "hydrostatic_bulk_modulus_GPa": 90.4, "bulk_modulus_bounds_GPa": [90.4, 93.6], "shear_modulus_bounds_GPa": [44.8, 47.3], "universal_anisotropy_index": 0.31, "bulk_over_shear_modulus": 2.0, "young_moduli_along_x_y_z_GPa": [126, 126, 72.5], "linear_compressibilities_along_x_y_z_per_TPa": [2.66, 2.66, 5.73], "longitudinal_sound_speed_km_per_s": 4.56, "transverse_sound_speed_km_per_s": 2.5, "mean_sound_speed_km_per_s": 2.79, "debye_temperature_K": 310, "minimum_lattice_thermal_conductivity_W_per_m_K": 0.74}, "ground_state": {"method": "r²SCAN", "program": "our DFT code", "energy_above_hull_meV_per_atom": 15, "magnetic_order": "none"}, "repeats": [{"of": "small strains", "report": ["VASP relaxed and strained the crystal again, in r²SCAN.", "Stiffness: no result. A strained cell's calculation didn't finish."], "run_times": {"this_calculation": ["The learned potential PET-OMat, finite-difference Hessian to precondition DFT's relaxation, 3 runs (8 atoms): 10 to 11 s each on 4 vCPUs (AMD EPYC), summing to 31 s."]}}], "run_times": {"this_property": ["Our DFT code, r²SCAN relaxation in a fixed cell for the elastic constants, 4 runs (8 atoms, 2,312 k-points): from 19 s (3 steps) to 64 s (4 steps) on 16 vCPUs, summing to 2.6 min."]}}